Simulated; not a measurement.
{"formula": "C22H24Cl4Cu2N6S2", "space_group": "P-1", "property": "electric field gradients and quadrupole couplings", "method": {"name": "r²SCAN+rVV10", "program": "dft", "known_error": "In our tests on 74 crystals, none a known magnet or with a U, 83 quadrupole couplings lay typically 10% from the measured ones, but small ones can be far off, and in four salts with nearly degenerate d orbitals Fe's Mössbauer splittings were mostly 1.6 to 3 times too large."}, "notes": ["The gradients are for atoms at rest. Vzz is the tensor's principal value of largest size. A coupling is the size of eQVzz/h, for the isotope's tabulated quadrupole moment Q (Stone, IAEA, INDC(NDS)-0833, 2021). A site's number counts its element's sites in the structure's order.", "The gradients are those of the magnetic state, whose order, uneven filling of the orbitals or slight distortion can give a site a gradient or an asymmetry that the structure's symmetry forbids. Where it makes a site's atoms differ, the largest is given. An NQR line leaves out the hyperfine field of that order, which would split it.", "Our tests had no ²H, and no ¹⁴N in a molecule. Where water or a CH₃, NH₃ or NH₄ group turns, a measured coupling is an average, and can be far smaller.", "The remaining notes are on the crystal's structure and ground state.", "r²SCAN binds monovalent Cu in halides too weakly against divalent Cu and the metal, by 0.3 to 0.5 eV for each Cu atom in our tests against measurement. So it makes the real CuCl, CuBr and CuI unstable, and halides with less Cu too stable.", "Without a U, the gap in r²SCAN+rVV10 of a compound with moments on an open d shell can be several times too narrow.", "r²SCAN+rVV10 can choose the wrong magnetic order, or give one to a crystal that really has none."], "caution": "Some of these results are doubtful; see the notes after them.", "structure": {"cell": {"a": 7.639, "b": 7.867, "c": 11.87, "alpha": 85.9, "beta": 76.42, "gamma": 71.8}, "sites": [["N", "2i", 0.1183, 0.5, 0.2847], ["N", "2i", 0.2567, 0.8927, 0.5781], ["N", "2i", 0.3149, 0.5517, 0.0606], ["H", "2i", 0.0269, 0.293, 0.2495], ["H", "2i", 0.1317, 0.1042, 0.4137], ["H", "2i", 0.1445, 0.8271, 0.413], ["H", "2i", 0.2815, 0.2245, 0.5433], ["H", "2i", 0.2847, 0.943, 0.0359], ["H", "2i", 0.2736, 0.9301, 0.8353], ["H", "2i", 0.3197, 0.5272, 0.5021], ["H", "2i", 0.338, 0.6967, 0.8075], ["H", "2i", 0.304, 0.3062, 1.017], ["H", "2i", 0.3676, 0.7446, 0.3221], ["H", "2i", 0.444, 0.8843, 0.1302], ["H", "2i", 0.5097, 0.814, 0.7614], ["Cu", "2i", 0.0342, 0.6334, 0.1467], ["C", "2i", 0.0947, 0.3377, 0.3072], ["C", "2i", 0.153, 0.234, 0.3983], ["C", "2i", 0.1992, 0.5659, 0.3526], ["C", "2i", 0.2366, 0.3008, 0.47], ["C", "2i", 0.2193, 0.7507, 0.3334], ["C", "2i", 0.2594, 0.4684, 0.4468], ["C", "2i", 0.3046, 0.8618, 0.6646], ["C", "2i", 0.3352, 0.8468, 0.1015], ["C", "2i", 0.3608, 0.823, 0.7738], ["C", "2i", 0.3935, 0.3916, 0.0101], ["C", "2i", 0.4189, 0.6627, 0.051], ["S", "2i", 0.1269, 0.8822, 0.2174], ["Cl", "2i", 0.0261, 0.2362, 0.0226], ["Cl", "2i", 0.2723, 0.3409, 0.7675]], "relaxed_in": "r²SCAN+rVV10", "starting_structure": "a measured one from the Crystallography Open Database"}, "values": {"sites": {"N1": {"Vzz_1e21_V_per_m2": -5.42, "asymmetry": 0.03, "isotope": "14N", "quadrupole_coupling_size_MHz": 2.68, "highest_NQR_line_MHz": 2.03}, "N2": {"Vzz_1e21_V_per_m2": -7.72, "asymmetry": 0.02, "isotope": "14N", "quadrupole_coupling_size_MHz": 3.81, "highest_NQR_line_MHz": 2.88}, "N3": {"Vzz_1e21_V_per_m2": -6.93, "asymmetry": 0.35, "isotope": "14N", "quadrupole_coupling_size_MHz": 3.42, "highest_NQR_line_MHz": 2.87}, "H1": {"Vzz_1e21_V_per_m2": 2.74, "asymmetry": 0.08, "isotope": "2H", "quadrupole_coupling_size_MHz": 0.189, "highest_NQR_line_MHz": 0.146}, "H2": {"Vzz_1e21_V_per_m2": 2.93, "asymmetry": 0.04, "isotope": "2H", "quadrupole_coupling_size_MHz": 0.202, "highest_NQR_line_MHz": 0.154}, "H3": {"Vzz_1e21_V_per_m2": 2.67, "asymmetry": 0.08, "isotope": "2H", "quadrupole_coupling_size_MHz": 0.185, "highest_NQR_line_MHz": 0.142}, "H4": {"Vzz_1e21_V_per_m2": 2.79, "asymmetry": 0.03, "isotope": "2H", "quadrupole_coupling_size_MHz": 0.192, "highest_NQR_line_MHz": 0.146}, "H5": {"Vzz_1e21_V_per_m2": 2.57, "asymmetry": 0.04, "isotope": "2H", "quadrupole_coupling_size_MHz": 0.177, "highest_NQR_line_MHz": 0.135}, "H6": {"Vzz_1e21_V_per_m2": 2.69, "asymmetry": 0.06, "isotope": "2H", "quadrupole_coupling_size_MHz": 0.186, "highest_NQR_line_MHz": 0.142}, "H7": {"Vzz_1e21_V_per_m2": 2.83, "asymmetry": 0.06, "isotope": "2H", "quadrupole_coupling_size_MHz": 0.196, "highest_NQR_line_MHz": 0.15}, "H8": {"Vzz_1e21_V_per_m2": 2.68, "asymmetry": 0.05, "isotope": "2H", "quadrupole_coupling_size_MHz": 0.185, "highest_NQR_line_MHz": 0.142}, "H9": {"Vzz_1e21_V_per_m2": 2.57, "asymmetry": 0.1, "isotope": "2H", "quadrupole_coupling_size_MHz": 0.178, "highest_NQR_line_MHz": 0.138}, "H10": {"Vzz_1e21_V_per_m2": 2.6, "asymmetry": 0.06, "isotope": "2H", "quadrupole_coupling_size_MHz": 0.18, "highest_NQR_line_MHz": 0.138}, "H11": {"Vzz_1e21_V_per_m2": 2.66, "asymmetry": 0.06, "isotope": "2H", "quadrupole_coupling_size_MHz": 0.184, "highest_NQR_line_MHz": 0.141}, "H12": {"Vzz_1e21_V_per_m2": 2.76, "asymmetry": 0.04, "isotope": "2H", "quadrupole_coupling_size_MHz": 0.191, "highest_NQR_line_MHz": 0.145}, "Cu": {"Vzz_1e21_V_per_m2": -12.2, "asymmetry": 0.31, "Vzz_axis": "at 90° to its shortest bond (to N)", "isotope": "63Cu", "quadrupole_coupling_size_MHz": 64.7, "highest_NQR_line_MHz": 32.8}, "C1": {"Vzz_1e21_V_per_m2": -3.07, "asymmetry": 0.97}, "C2": {"Vzz_1e21_V_per_m2": 3.07, "asymmetry": 0.06}, "C3": {"Vzz_1e21_V_per_m2": 2.7, "asymmetry": 0.79}, "C4": {"Vzz_1e21_V_per_m2": 4.27, "asymmetry": 0.07}, "C5": {"Vzz_1e21_V_per_m2": 2.45, "asymmetry": 0.43}, "C6": {"Vzz_1e21_V_per_m2": 2.77, "asymmetry": 0.21}, "C7": {"Vzz_1e21_V_per_m2": -3.98, "asymmetry": 0.03}, "C8": {"Vzz_1e21_V_per_m2": 2.33, "asymmetry": 0.57}, "C9": {"Vzz_1e21_V_per_m2": 2.04, "asymmetry": 0.09}, "C10": {"Vzz_1e21_V_per_m2": -3.04, "asymmetry": 0.99}, "C11": {"Vzz_1e21_V_per_m2": 2.58, "asymmetry": 0.77}, "S": {"Vzz_1e21_V_per_m2": -24.4, "asymmetry": 0.73, "isotope": "33S", "quadrupole_coupling_size_MHz": 40.9, "highest_NQR_line_MHz": 22.2}, "Cl1": {"Vzz_1e21_V_per_m2": 12.9, "asymmetry": 0.16, "isotope": "35Cl", "quadrupole_coupling_size_MHz": 25.5, "highest_NQR_line_MHz": 12.8}, "Cl2": {"Vzz_1e21_V_per_m2": 13.4, "asymmetry": 0.2, "isotope": "35Cl", "quadrupole_coupling_size_MHz": 26.6, "highest_NQR_line_MHz": 13.4}}}, "ground_state": {"method": "r²SCAN+rVV10", "program": "dft", "energy_above_hull_meV_per_atom": 264, "magnetic_order": "antiferromagnetic"}, "notes_on_the_results": {"notes": ["By Löwdin's projections, Cu's d orbitals hold 9.39 electrons, and dxy + dx²−y² − (dxz + dyz)/2 − dz² is −0.52, with z along the axis of Vzz. These counts move charge from anions to cations, so they compare only between sites with like neighbours, and to about 0.03 electron. A positive imbalance makes Vzz more positive, but uneven p orbitals, which aren't counted, often outweigh it.", "Where the asymmetry is near 1, Vzz's sign and axis say little."]}, "run_times": {"this_property": ["r²SCAN+rVV10 single point with electric field gradients (60 atoms, 75 k-points, spin-polarised): 1.9 min on 16 vCPUs (AMD EPYC).", "r²SCAN+rVV10 single point (60 atoms, 75 k-points, spin-polarised): 7.7 min on 16 vCPUs (Intel Xeon).", "Together these used 2.6 vCPU-hours."]}}